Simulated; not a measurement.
{"material": "amorphous Zn₇₁In₂₉ oxide", "nominal_atomic_percent": {"In": 13.52, "O": 53.38, "Zn": 33.1}, "how_its_cells_were_made": "The learned potential PET-MAD-S 1.6 cooled 6 melts of about 103 atoms (starting temperature 2900 to 3400 K) at 63 to 76 K/ps, with its pressure corrected to DFT's, to 45% of their starting temperature, and then to 300 K in a few ps. VASP, in r²SCAN+rVV10 without spin, then relaxed each glass's atoms and volume at 0 K. Springs kept the hot anions from pairing. So fast a quench leaves more disorder than a real glass has, and the composition may really crystallise or unmix.", "cell": "Number 1 of 6. One cell's values scatter about the glass's.", "atoms_in_the_cell": {"In": 14, "O": 55, "Zn": 34}, "structure": {"method": "A learned potential's quench, last relaxed in r²SCAN+rVV10 by our DFT code.", "cubic_cell_side_angstrom": 10.872, "positions_angstrom": {"In": [[5.78, 4.44, 4.43], [3.08, 1.83, 4.41], [7.45, 0.55, 0.12], [8.83, 7.4, 8.29], [8.86, 4.6, 5.84], [8.62, 1.58, 5.45], [5.58, 4.83, 0.29], [10.36, 3.17, 0.28], [10.63, 3.72, 3.49], [10.26, 7.34, 3.87], [6.68, 7.22, 2.65], [7.15, 10.31, 7.83], [6.45, 5.11, 7.68], [7.93, 2.98, 2.16]], "O": [[8.24, 8.73, 6.77], [3.74, 10.72, 5.01], [8.33, 2.5, 0.15], [6.84, 0.26, 5.85], [10.02, 2.96, 9.01], [5.27, 8.25, 5.76], [10.8, 7.46, 1.95], [2.92, 8.5, 3.09], [1.24, 0.81, 4.67], [5.98, 9.23, 3.02], [9.09, 10.84, 4.13], [5.93, 3.77, 2.02], [10.26, 3.0, 5.55], [0.05, 7.3, 7.89], [1.85, 8.2, 10.6], [9.48, 7.42, 10.29], [6.76, 6.52, 0.74], [6.66, 7.07, 8.5], [2.44, 3.44, 5.61], [3.3, 1.99, 2.28], [7.48, 3.08, 6.86], [2.0, 9.69, 7.39], [10.51, 5.51, 4.77], [0.32, 8.81, 5.01], [4.71, 4.78, 6.58], [1.65, 4.4, 3.06], [5.34, 1.01, 0.05], [3.76, 6.84, 8.64], [10.13, 2.14, 2.26], [5.09, 9.81, 8.24], [4.49, 1.53, 7.46], [2.72, 0.12, 10.29], [0.39, 5.2, 10.39], [10.64, 10.44, 9.74], [3.63, 3.27, 9.24], [9.71, 0.37, 6.88], [1.16, 10.42, 2.12], [8.83, 5.32, 7.84], [1.55, 4.65, 7.91], [9.46, 4.6, 1.8], [1.3, 1.56, 7.85], [1.53, 2.68, 0.26], [4.78, 8.59, 0.2], [7.19, 1.19, 8.91], [6.9, 1.11, 2.27], [2.47, 6.75, 5.64], [8.21, 7.75, 3.9], [8.83, 10.27, 1.36], [6.36, 3.97, 9.44], [7.96, 3.39, 4.2], [7.1, 5.7, 5.65], [3.52, 5.28, 0.43], [7.6, 9.5, 9.8], [5.08, 2.54, 4.57], [5.11, 6.2, 3.53]], "Zn": [[10.33, 1.06, 8.64], [9.48, 9.3, 10.73], [5.91, 1.98, 6.24], [1.53, 9.77, 9.33], [1.91, 5.16, 4.76], [3.05, 5.78, 7.26], [0.57, 7.11, 9.73], [9.55, 9.68, 5.66], [5.17, 1.83, 1.94], [10.59, 4.85, 8.51], [8.07, 2.93, 8.92], [2.08, 0.9, 1.13], [0.89, 3.1, 6.77], [4.35, 9.02, 1.99], [5.32, 2.12, 9.26], [3.49, 7.16, 10.5], [9.88, 6.17, 0.85], [6.55, 7.95, 10.3], [4.98, 7.95, 7.69], [1.42, 8.57, 1.58], [7.11, 7.64, 5.57], [3.62, 3.26, 7.23], [5.52, 10.04, 4.86], [0.91, 0.24, 6.46], [10.29, 0.23, 2.57], [1.26, 8.03, 6.6], [4.52, 10.31, 10.07], [2.67, 3.81, 1.58], [1.92, 9.97, 4.02], [7.64, 10.3, 2.96], [3.71, 10.64, 7.03], [2.38, 1.81, 9.41], [3.92, 7.44, 4.52], [2.25, 4.51, 9.85]]}}, "density": {"method": "The volume that VASP's r²SCAN+rVV10 gave after the learned potential's quench.", "known_error": "It was 4% from the measured density (root mean square) in 45 oxide glasses and dense films.", "g_per_cm3": 6.09}, "thermal_conductivity": {"method": "Calculated by the harmonic theory of Allen and Feldman, in r²SCAN+rVV10 without spin, by our plane-wave PAW DFT code. That relaxed the cell's atoms again at its volume, to 0.003 eV/Å, and found its force constants by perturbation theory, at 500 eV and Γ. They were interpolated to 4×4×4 wavevectors, with the long-ranged forces of the Born charges. A mode's diffusivity sums its couplings to the others by the heat flux, and we gave that sum's delta function a Gaussian's standard deviation of 0.88 meV, which is four spacings of the lower half of the modes. The modes have Bose–Einstein statistics, and the structure is frozen at every temperature. Anharmonicity, the long free paths of sound waves, any electrons' heat and a film's interfaces are left out.", "known_error": "It usually reads low, and it failed its check on films. For about 55 bulk oxide glasses at room temperature, it gave a median 0.8 of the measured value, and 0.65 to 1.1 for eight in ten. About a quarter of those were measured as diffusivities, which we multiplied by our own heat capacities. For 19 oxide and nitride films the median was 0.8 too, but that range was 0.5 to 1.6, and it predicted the changes between one laboratory's films no better than assuming none. In–Zn and In–Ga–Zn oxides read 0.45 to 0.75, and no oxide of Hf or Zr could be checked. Other temperatures are nearly unchecked, and the cold values can be much lower still, as Si₃N₄'s was at 100 K.", "at_300_k_w_per_m_k": 0.772, "along_x_y_and_z_at_300_k_w_per_m_k": [0.767, 0.783, 0.767], "by_temperature_w_per_m_k": {"100 K": 0.47, "150 K": 0.597, "200 K": 0.68, "250 K": 0.735, "300 K": 0.772, "400 K": 0.816, "500 K": 0.839, "600 K": 0.853}}, "dielectric_response": {"method": "Perturbation theory in r²SCAN+rVV10 by our DFT code, on a shifted 2×2×2 mesh, with the ions' part from the harmonic modes at Γ. One soft mode can dominate that part in a cell.", "known_error": "These weren't themselves checked against measurements. In 356 oxide cells both constants were a median 2% above those of a method in VASP, whose static constant erred by about 25% against measured oxides. That one was 1.6 to 1.8 times too high for five of nine films with much La or Zr, and only 0.4 to 0.6 of the four highest measured constants, those of Nb₂O₅, SrTa₂O₆, LaLuO₃ and a bismuth borate.", "electronic_dielectric_constant": 4.6, "static_dielectric_constant": 15.1, "mean_born_charges_e": {"In": 3.16, "O": -2.12, "Zn": 2.12}}, "run_times": ["r²SCAN+rVV10 relaxation, perturbation theory with a field and Allen–Feldman sums in our DFT code (103 atoms): 760 s on 16 vCPUs (AMD EPYC)."]}